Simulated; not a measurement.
{"formula": "Mn5Ge", "space_group": "Cmmm", "property": "magnetocrystalline anisotropy and orbital moments", "method": {"name": "r²SCAN with spin–orbit coupling, in the projected form, by second variation, summed by tetrahedra", "program": "dft", "known_error": "On 20 ferromagnetic metals in our tests, given their measured structures and orders, it had the measured easy direction for 16 and the anisotropy constant within a factor of two for 10, but another order can reverse its sign. r²SCAN has no unique form for spins that can tilt. On 60 random magnets with small cells, in the DFT code but with smearing, older PAW data and coarser k-meshes, the spin–orbit part in its multicollinear form, which we trust less, differed from the projected form's by a median of 21%, and had the other sign for 6. In the projected form, second variation came within 10% of self-consistent runs for 56 of the 58 of those that had both."}, "notes": ["The anisotropy is for 0 K, and includes the dipolar energy. We haven't tested the orbital moments against measurements.", "The remaining notes are on the crystal's structure and ground state.", "r²SCAN can give a metal moments that are too large, or that the real one lacks, and can choose the wrong order.", "r²SCAN's large moments on Mn made several metals' volumes over 5% too large in our tests."], "caution": "Some of these results are doubtful; see the notes after them.", "values": {"anisotropy_constant_MJ_per_m3": 0.077, "anisotropy_energy_meV_per_magnetic_atom": 0.0081, "easy_axis": "c", "hard_axis": "b", "direction_is_clear_of_the_k_point_error": false, "spin_magnetisation_T": 0.34, "orbital_moments_μB": {"spins along c": {"Mn1": 0.011, "Mn2": 0.009, "Mn3": 0.008}, "spins along a": {"Mn1": 0.011, "Mn2": 0.009, "Mn3": 0.009}}}, "structure": {"cell": {"a": 3.9, "b": 11.036, "c": 3.883}, "sites": [["Mn", "2a", 0, 0, 0], ["Mn", "4i", 0, 0.3343, 0], ["Mn", "4j", 0, 0.1675, 0.5], ["Ge", "2c", 0.5, 0, 0.5]], "relaxed_in": "r²SCAN", "starting_structure": "a calculated one from the Alexandria database"}, "ground_state": {"method": "r²SCAN", "program": "dft", "energy_above_hull_meV_per_atom": 23, "magnetic_order": "ferrimagnetic", "kind_of_order_is_decided_in_this_method": false}, "notes_on_the_results": {"notes": ["In the calculated order, spins are opposed in all of the Mn3–Mn3 pairs at 2.67 Å and in half of the Mn1–Mn2 pairs at 2.67 Å. An element's sites are numbered as they come in the structure. The real crystal's pattern can be another.", "Spin–orbit coupling is added to the collinear state by second variation. In r²SCAN the spin moments within atomic spheres are Mn1 3.35; Mn2 3.29 and −3.73; Mn3 3.29 and −3.73; Ge −0.05 μB.", "The easiest direction comes out as c. Spins along a cost 0.0081 meV per magnetic atom more, and along b, the hardest, 0.1096. The barrier between the first two is K = 0.077 MJ/m³, to within about 0.043 from the k-points and how they are summed. K is too near its error, so which direction is easier isn't settled.", "In meV per magnetic atom, the energy along a less that along c is made of +0.0071 from spin–orbit coupling in second variation with smearing, +0.0021 from removing the smearing and −0.0011 from the dipolar fields between the atoms (without a sample's shape). Half the change in each element's spin–orbit energy is Mn +0.0042, Ge +0.0026. That splits what two elements cause together equally between them, and would add up to the first part if second order were exact.", "Orbital moments are means over a site's atoms, projected on orthogonalised (Löwdin) atomic orbitals, in second variation, and positive where parallel to the atom's spin.", "The anisotropy field 2|K|/M would be 0.57 T and the hardness 0.92, but no field, magnetic hardness or energy product is given as a value, since K's sign isn't settled.", "The dipolar part is summed over the spin density of the run without spin–orbit coupling. It leaves out each atom's field on itself, taking an atom to be all the points that lie nearest to it.", "In its projected form, r²SCAN sees the spin density only along the direction that is being tested, so a tilt of the spins away from that direction has no exchange field.", "The finest k-mesh has 4,800 points. The directions' energies are summed on it by tetrahedra, which have no smearing but converge more slowly with the k-mesh. The density, the spin and orbital moments and the elements' shares have a Gaussian smearing of 0.1 eV. The PAW data and the cutoff, of 528 eV, are the defaults of the DFT code.", "The remaining notes are on the crystal's structure and ground state.", "The magnetic order is undecided, since the runs disagree on how the lowest states rank.", "In its magnetic order, a distortion shifts atoms by up to 0.08 Å, which is averaged out in the structure that is given."]}, "run_times": {"this_property": ["r²SCAN single point (6 atoms, 600 k-points, spin-polarised): 24 s on 4 vCPUs (Intel Xeon).", "NumPy and SciPy, dipolar sum over the spin density: 2 s on 4 vCPUs (Intel Xeon).", "r²SCAN single point with force-theorem magnetic anisotropy, continued from the converged state (6 atoms, 600 k-points, 4,800-point k-mesh for the non-self-consistent bands, spin-polarised): 3.6 min on 4 vCPUs (Intel Xeon).", "Together these used 16 vCPU-minutes."]}}